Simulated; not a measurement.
{"formula": "Sr2CuP2", "space_group": "C2/m", "property": "Bader charges", "method": {"name": "r²SCAN, with Bader's analysis of the density", "program": "our DFT code", "known_error": "In our tests on over 100 crystals, our DFT code's and VASP's mean charges of an element differed by 0.01 e in the median, and by about 0.3 e at most, in perchlorates, where our DFT code's match a calculation with all the electrons."}, "notes": ["Sites are numbered by element in the order of the structure's list, and are given only where an element's atoms differ by 0.05 e or more.", "A Bader charge is not an oxidation state: in a salt it's usually smaller, and in an alloy it also counts how the atoms share the space.", "Our own script averages the atoms' charges, and gives any maximum of the density on a bond between two like atoms of a non-metal or metalloid to those atoms.", "Electrons between the atoms, as in an electride, count as an atom's unless the density has a maximum there."], "caution": "The crystal's structure or ground state is in some doubt; see the notes after the results.", "structure": {"cell": {"a": 11.129, "b": 4.132, "c": 10.567, "beta": 109.03}, "sites": [["Sr", "4i", 0.089, 0, 0.4072], ["Sr", "4i", 0.3005, 0, 0.855], ["Cu", "4i", 0.4273, 0, 0.1739], ["P", "4i", 0.0403, 0, 0.913], ["P", "4i", 0.3478, 0, 0.351]], "relaxed_in": "r²SCAN", "starting_structure": "a calculated one from the Alexandria database"}, "values": {"mean_charges_e": {"Sr": 1.4, "Cu": -0.07, "P": -1.36}, "charges_of_unlike_sites_e": {"P1": -1.01, "P2": -1.72}, "mean_basin_volumes_Å3": {"Sr": 19.2, "Cu": 17.3, "P": 29.6}}, "ground_state": {"method": "r²SCAN", "program": "our DFT code", "energy_above_hull_meV_per_atom": 59, "magnetic_order": "none"}, "notes_on_the_results": {"notes": ["The remaining notes are on the crystal's structure and ground state.", "The ground state's bands, in r²SCAN, touch or overlap only slightly, and that functional can close a real gap."]}, "run_times": {"this_property": ["Our DFT code, r²SCAN single point with Bader charges (10 atoms, 400 k-points): 16 s on 16 vCPUs (AMD EPYC)."]}}